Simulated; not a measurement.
{"formula": "Tl2NbBr4F2", "space_group": "I4/mmm", "property": "refractive index and optical absorption", "method": {"name": "r²SCAN+rVV10 by independent particles, moved to HSE06's gap, without excitons, local fields, phonons or spin–orbit coupling", "program": "dft", "known_error": "We have no test on magnets, and in our tests on 54 other crystals with direct gaps over 1.2 eV, it missed the refractive index measured below the gap by 3% on average."}, "notes": ["In a magnet one shift for all transitions is crude, and those within an ion's own shell, which colour many such crystals, are missing. With Tl, spin–orbit coupling could lower the edge by anything from almost nothing to about 1.2 eV, and no value from this spectrum is corrected for that. If p, d or f levels of Tl form a band edge, spin–orbit coupling mixes them, which can brighten a weak or forbidden transition, though not one that parity forbids.", "Spin–orbit coupling, which is left out, may change the gap and this spectrum.", "The onsets share the error of HSE06's gap. In our one test on a magnet of a 4d or 5d metal HSE06's gap was about 2 eV wider than the measured one, and in 44 magnetic insulators of 3d metals it missed by 0.7 eV on average.", "The remaining notes are on the crystal's structure and ground state.", "Without a U, the gap in r²SCAN+rVV10 of a compound with moments on an open d shell can be several times too narrow.", "r²SCAN+rVV10 can choose the wrong magnetic order, or give one to a crystal that really has none."], "caution": "Some of these results are doubtful; see the notes after them.", "values": {"refractive_index_at_long_wavelengths": 2.09, "electronic_permittivity": 4.35, "refractive_index_at_589_nm": 2.17, "refractive_index_at_589_nm_by_polarisation": {"across c": 2.21, "along c": 2.1}, "birefringence_at_long_wavelengths": 0.085, "birefringence_at_589_nm": 0.111, "abbe_number": null, "onset_of_direct_absorption_at_1_per_μm_eV": 2.72, "onset_above_band_gap_eV": 0.36, "onset_of_direct_absorption_at_10_per_μm_eV": 4.29, "direct_absorption_at_589_nm_per_μm": 0, "efficiency_of_an_ideal_solar_cell_0.5_μm_thick_by_direct_absorption_percent": 5.1}, "structure": {"cell": {"a": 7.561, "c": 8.427}, "sites": [["Tl", "4d", 0, 0.5, 0.25], ["Nb", "2a", 0, 0, 0], ["Br", "8h", 0.2455, 0.2455, 0], ["F", "4e", 0, 0, 0.224]], "relaxed_in": "r²SCAN+rVV10", "starting_structure": "a calculated one, made by putting other elements into a structure from the Materials Project or the Crystallography Open Database and relaxing it with the learned potential PET-OMat"}, "ground_state": {"method": "r²SCAN+rVV10", "program": "dft", "energy_above_hull_meV_per_atom": 0, "magnetic_order": "antiferromagnetic"}, "notes_on_the_results": {"notes": ["Every transition is moved up by 0.93 eV, which makes the least direct gap 2.36 eV, as in HSE06. That is also its band gap.", "The transition across r²SCAN+rVV10's least direct gap is forbidden or nearly so: its Kane energy 2|p|²/m is under 0.01 eV. The first transition at that point whose mean Kane energy is 1 eV or more lies 1.76 eV higher.", "Direct absorption that is under 1 per μm, but can still matter in a thick piece, begins at the least direct gap of 2.36 eV.", "The polarisations' onsets lie close together: their spread, from where one reaches 1 per μm to where all do, is 0.02 eV.", "Up to 9 eV, the mean ε₂, smoothed by 0.1 eV, has peaks of 0.67 at 2.8 eV and 8.9 at 6.3 eV.", "The mean index rises by 0.0949 from 656 to 486 nm, for an Abbe number of 12.4, which doesn't count, since the crystal absorbs at or near those wavelengths.", "Sunlight (AM1.5G) offers 8.1 mA/cm² above the band gap of 2.36 eV, of which a film 500 nm thick on a mirror, with no reflection at its front, absorbs 2.7. With only the radiative loss of a perfect absorber with that gap, a film's efficiency would be 5.1%.", "The order of its spins splits polarisations that the given structure makes alike, so the spread of the onsets is unsure, and the birefringence may owe something to that order.", "The remaining notes are on the crystal's structure and ground state.", "The crystal's relaxation began in space group C2/m with 9 atoms in the primitive cell, and ended within 0.03 Å of the higher symmetry of space group I4/mmm."]}, "run_times": {"this_property": ["HSE06 single point with band energies (18 atoms, 20 k-points, bands at 6 k-points, spin-polarised): 73 s on 16 vCPUs (Intel Xeon).", "r²SCAN+rVV10 single point with independent-particle optics (18 atoms, 84 k-points, 42-point k-mesh for the optics, 178 bands, k·p interpolation between the k-points, spin-polarised): 3.5 min on 16 vCPUs (Intel Xeon).", "r²SCAN+rVV10 single point with independent-particle optics (18 atoms, 84 k-points, 1 k-point for the optics, 38 empty bands, spin-polarised): 48 s on 16 vCPUs (Intel Xeon).", "Together these used 87 vCPU-minutes."]}}